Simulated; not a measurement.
{"formula": "Hf5SnGe2", "space_group": "I4/mcm", "property": "Mössbauer parameters", "of": {"nucleus": "119Sn"}, "method": {"name": "r²SCAN", "program": "dft", "known_error": "In our tests its isomer shifts missed 27 measured ones by 0.12 mm/s on average, and its splittings were typically a quarter off, and too large for tin(II)."}, "notes": ["The parameters are for atoms at rest. Velocities are for the γ ray of 23.87 keV. The splitting has the sign of eQVzz, for the excited level's tabulated quadrupole moment Q of −132 mb (Stone, IAEA, INDC(NDS)-0833, 2021).", "The isomer shift is against CaSnO₃ or SnO₂, from the density at the nucleus by a straight line that is fitted to the measured shifts of 27 sites. How well it ranks similar crystals hasn't been tested.", "Spin–orbit coupling is left out, which can move the gradients at and beside Hf and Sn. In our tests it moved some heavy elements' by next to nothing, and Bi's in Bi₂Se₃ by over half."], "structure": {"cell": {"a": 7.114, "c": 12.57}, "sites": [["Hf", "4c", 0, 0, 0], ["Hf", "16l", 0.156, 0.656, 0.1484], ["Sn", "4a", 0, 0, 0.25], ["Ge", "8h", 0.3588, 0.8588, 0]], "relaxed_in": "r²SCAN", "starting_structure": "a calculated one from the Alexandria database"}, "values": {"sites": {"Sn": {"isomer_shift_mm_per_s": 1.53, "quadrupole_splitting_mm_per_s": -0.31, "Vzz_1e21_V_per_m2": 3.74, "asymmetry": 0, "Vzz_axis": "along c (towards a neighbouring Hf)"}}}, "ground_state": {"method": "r²SCAN", "program": "dft", "energy_above_hull_meV_per_atom": 52, "magnetic_order": "none"}, "notes_on_the_results": {"notes": ["By Löwdin's projections, Sn's valence shell holds 1.24 s and 3.19 p electrons, of which the p orbital along the axis of Vzz holds 1.06 electrons, and the two across it 1.07 each on average. These counts move charge from anions to cations, so they compare only between sites with like neighbours, and to about 0.03 electron. In our tests an imbalance of under 0.2 electron followed the gradient poorly. In a few test crystals an s electron was worth about +3.6 mm/s of shift, and a p electron −0.4."]}, "run_times": {"this_property": ["r²SCAN single point with electric field gradients (16 atoms, 600 k-points): 39 s on 16 vCPUs (Intel Xeon).", "r²SCAN single point with electric field gradients (16 atoms, 288 k-points): 82 s on 4 vCPUs (Intel Xeon).", "r²SCAN single point (16 atoms, 288 k-points): 2.7 min on 4 vCPUs (Intel Xeon).", "Together these used 27 vCPU-minutes."]}}